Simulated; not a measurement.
{"formula": "BaMnF5", "space_group": "C2/c", "property": "relaxed structure and formation energy", "method": {"name": "r²SCAN+U (U = 1.7 eV on Mn)", "program": "dft", "known_error": "On oxides and halides with a U in our tests, it missed measured formation enthalpies by 0.03 eV per atom and volumes by 1% on average. Its competing phases and elements may have used any of our builds. Put on one zero, their energies agreed within 0.13 meV per atom in nine of ten, but about one magnetic run in fifty ended in another state."}, "notes": ["A learned potential took the relaxation's first steps, and DFT finished it. No distortion of lower symmetry was looked for, except any that an order of spins or orbitals brings, so the crystal may be unstable against one.", "The hull is built from a list of measured and predicted phases of these elements, in the same method. Most of those were relaxed by a learned potential and then loosely by DFT, which in a few left the potential's cell as it was.", "The energies of the metals with a U, and of O₂, F₂ and Cl₂, each have a shift that is fitted to measured formation enthalpies.", "In our tests on fluorides of Cr and Co, the method favoured the metal's higher valence by about 0.2 eV per metal atom, which bears on the energy above the hull.", "A label such as F1 counts that element's sites, in the structure's order.", "The formation energy is relative to bcc Ba, Mn's fitted energy and F₂'s fitted energy.", "In our tests on five chlorides and bromides, the gap in r²SCAN with a U was up to 1.5 eV too narrow. We have tested no fluoride, whose gap may be several eV too narrow.", "r²SCAN+U can choose the wrong magnetic order, or give one to a crystal that really has none."], "caution": "Some of these results are doubtful; see the notes after them.", "values": {"formation_energy_eV_per_atom": -3.423, "energy_above_hull_meV_per_atom": 31, "band_gap_eV": 2.7, "gap_is_direct": true, "least_direct_gap_eV": 2.7, "density_g_per_cm3": 4.74, "volume_Å3_per_atom": 14.37, "magnetic_order": "antiferromagnetic", "kind_of_order_is_decided_in_this_method": true, "net_moment_μB_per_formula_unit": 0.0, "dimensions_of_bonding": 3, "is_polar": false, "nearest_neighbours_Å": {"Mn–F": 1.83, "Ba–F": 2.69}, "neighbours": {"Ba": "10 F at 2.69 to 3.07 Å [4 more F at 3.32 to 3.41 Å]", "Mn": "6 F (2 at 1.83, 2 at 1.86 and 2 at 2.21 Å) [MnF₆ octahedron, uneven bonds, angles 86 to 94°]", "F1": "2 Mn at 2.21 Å (176° apart) and 2 Ba at 2.77 and 2.90 Å", "F2": "1 Mn at 1.86 Å and 2 Ba at 2.69 and 2.77 Å", "F3": "1 Mn at 1.83 Å and 2 Ba at 2.76 and 3.07 Å"}, "shortest_distances_of_other_pairs_Å": {"Ba–Mn": 3.58}, "lowest_mixture_of_other_formulas": [{"formula": "BaMn2F8", "space_group": "C2", "share_of_atoms": 0.786, "formation_energy_eV_per_atom": -3.216, "structure_is_by_analogy": true}, {"formula": "BaF2", "space_group": "Fm-3m", "share_of_atoms": 0.214, "formation_energy_eV_per_atom": -4.197, "structure_is_from": "the Materials Project"}], "energy_above_that_mixture_meV_per_atom": 3}, "measured": ["Measured on BaMnF5 (P212121): volume 14.30 Å³/atom (diffraction)."], "structure": {"cell": {"a": 9.001, "b": 5.672, "c": 8.821, "beta": 116.74}, "sites": [["Ba", "4e", 0, 0.5036, 0.25], ["Mn", "4a", 0, 0, 0], ["F", "4e", 0, 0.0144, 0.25], ["F", "8f", 0.1237, 0.2771, 1.0528], ["F", "8f", 0.1842, 0.1865, 0.6031]], "relaxed_in": "r²SCAN+U (U = 1.7 eV on Mn)", "before_relaxation": {"source": "a guess, made by putting other elements into another crystal's structure, and relaxing or resizing it with learned potentials", "space_group": "C2/c", "cell": {"a": 9.75, "b": 6.82, "c": 8.417, "beta": 115.9}, "sites": [["Ba", "4e", 0, 0.4512, 0.25], ["Mn", "4a", 0, 0, 0], ["F", "4e", 0, 0.0653, 0.25], ["F", "8f", 0.0073, 0.2764, 0.9721], ["F", "8f", 0.2076, 0.0101, 0.6048]]}}, "notes_on_the_results": {"notes": ["The crystal's relaxation moved far from the starting structure.", "Through its 10 F, Ba shares faces with 2 Mn, edges with 2 Ba and 2 Mn, and corners with 6 Ba and 2 Mn. Through its 6 F, Mn shares faces with 2 Ba, edges with 2 Ba, and corners with 2 Ba and 2 Mn (Mn–F–Mn 176°).", "The crystal lies 31 meV per atom above another structure of this formula, a measured one (COD 1535657) in space group P2_12_12_1. That structure has a formation energy of −3.454 eV per atom and 14.2 Å³ per atom, and is listed with 28 atoms in its primitive cell. On its own mesh of k-points, that structure's gap is 1.9 eV in r²SCAN+U (a full calculation may find another magnetic order, and a gap that differs by about 1 eV).", "Occupations of the d shells' natural orbitals, out of 1 for each spin, with U = 1.7 eV on Mn: Mn, majority 1.00, 0.99 × 2, 0.98, 0.36 and minority 0.23, 0.12, 0.09, 0.07, 0.06.", "The electrons with a U may settle in several states, and this is the lowest that a search found in this cell.", "The band gap is direct, at the zone-boundary point k = (0.5, 0.5, −0.5). The conduction bands are as low at the zone-boundary point k = (0.5, 0.5, 0), to within 0.01 eV. Here k is in the reciprocal axes of the conventional cell."]}, "run_times": {"relaxation_and_ground_state": ["The learned potential PET-OMat, first guess at the structure, which DFT may not use (14 atoms): 6 s on 4 vCPUs (AMD EPYC).", "r²SCAN+U single point, 14 runs (spin-polarised): from 17 s (14 atoms, 30 k-points, light settings) to 37 s (28 atoms, 15 k-points, light settings) on 4 vCPUs (Intel Xeon), summing to 5.3 min.", "r²SCAN+U single point, 17 runs (spin-polarised): from 6 s (28 atoms, 36 k-points, light settings) to 35 s (28 atoms, 60 k-points, light settings) on 16 vCPUs, summing to 4.2 min.", "r²SCAN+U search for the lowest filling of the orbitals, 2 runs (14 atoms, 15 k-points, spin-polarised, light settings): 17 to 34 s each on 4 vCPUs (Intel Xeon).", "r²SCAN+U relaxation, 6 runs (spin-polarised): from 6 s (28 atoms, 24 k-points, 2 steps) to 75 s (28 atoms, 24 k-points, 20 steps) on 16 vCPUs, summing to 3.4 min.", "r²SCAN+U single point with band energies, 2 runs (14 atoms, 192 k-points, spin-polarised): 27 s (bands at 58 k-points) and 58 s (bands at 180 k-points) on 16 vCPUs (Intel Xeon).", "Together these used 2.8 vCPU-hours."]}}